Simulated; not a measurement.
{"formula": "DyNbO4", "space_group": "I4_1/a", "property": "effective masses", "method": {"name": "r²SCAN without spin–orbit coupling or phonons, as the bare bands' conductivity masses, averaged over each edge's carriers at 300 K", "program": "Our DFT code and BoltzTraP2 26.3.1"}, "notes": ["A carrier's mass is the harmonic mean over directions.", "The distance to the next band is the least at one k-point, among the states within 0.1 eV of the edge.", "Real 4f levels, which are left out, can lie within the gap, and then take the place of a band edge.", "Coordinates of k are in the reciprocal axes of the conventional cell.", "The remaining notes are on the crystal's structure and ground state.", "Dy is calculated as trivalent, with its 4f electrons held in the core, so their moment and levels are left out. Its PAW file is pslibrary's, regenerated with an added f projector that was set by agreement with VASP.", "The gap in r²SCAN is usually too narrow, but the 4f levels that are left out, above all Pr's and Tb's, can really lie inside a wide gap, and make the real one narrower still."], "caution": "Some of these results are doubtful; see the notes after them.", "values": {"electron_mass_mₑ": 3.0, "electron_masses_by_direction_mₑ": {"in the ab plane": 2.1, "along c": 27}, "electron_density_of_states_mass_mₑ": 9.2, "effective_density_of_conduction_states_at_300_K_per_cm3": 7e+20, "conduction_bottom_at": "near k = (0.55, 0.43, 0.17)", "distance_to_the_next_conduction_band_eV": 0.0, "hole_mass_mₑ": 2.8, "hole_masses_by_direction_mₑ": {"in the ab plane": 2.4, "along c": 4.1}, "hole_density_of_states_mass_mₑ": 5.3, "effective_density_of_valence_states_at_300_K_per_cm3": 3.1e+20, "valence_top_at": "zone-boundary point k = (0, 0, 1)", "distance_to_the_next_valence_band_eV": 0.0}, "structure": {"origin_choice": 2, "cell": {"a": 5.191, "c": 10.965}, "sites": [["Dy", "4a", 0, 0.25, 0.125], ["Nb", "4b", 0, 0.25, 0.625], ["O", "16f", 0.1778, 0.0003, 0.2852]], "relaxed_in": "r²SCAN", "starting_structure": "a calculated one from the Materials Project"}, "ground_state": {"method": "r²SCAN", "program": "our DFT code", "energy_above_hull_meV_per_atom": 0, "magnetic_order_without_4f_moments": "none"}, "notes_on_the_results": {"notes": ["Two bands meet at the valence top."], "on_the_method": {"known_error": "We have no test on bands as narrow as its electrons', whose masses depend strongly on the functional, and whose real carriers often hop as small polarons."}}, "run_times": {"this_property": ["Our DFT code, r²SCAN single point with band energies, 3 runs (12 atoms, 75 k-points): from 7 s (bands at 1 k-point) to 13 s (bands at 67 k-points) on 4 vCPUs (AMD EPYC), summing to 30 s.", "Our DFT code, r²SCAN single point with band energies, 4 runs (12 atoms, 75 k-points): from 5 s (bands at 258 k-points) to 13 s (bands at 320 k-points) on 16 vCPUs (AMD EPYC), summing to 36 s.", "BoltzTraP2, band interpolation and Boltzmann transport (12 atoms, 6 bands, 656 irreducible k-points): 39 s on 4 vCPUs (AMD EPYC).", "Together these used 14 vCPU-minutes."]}}